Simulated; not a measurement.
{"molecule": "Sc(vinyl)3", "what": "The cross section and rate for the ionisation of trivinylscandium by electrons, with its polarisability, in the gas", "formula": "C6H9Sc", "ligands": {"vinyl": "vinyl"}, "about": "Each species is calculated as one molecule in vacuum, in its lowest form found. Molecules are chosen to fill series, and some have never been made.", "note": "Sc(vinyl)3 has 3 further Sc–C contacts at a bonding distance (2.46, 2.47 Å) and 3 further Sc–H contacts at a bonding distance (2.18, 2.19 Å).", "series": ["The ions of M(vinyl)3, in the gas", "The ions of ScX3, in the gas", "The ions of ScH₃₋ₙ(vinyl)ₙ, in the gas", "The ions of Sc(vinyl)₃₋ₙClₙ, in the gas"], "method": {"structure": "The lowest form found of the neutral, a singlet, from starts that the learned potential OrbMol-v2 proposed. It was relaxed in ωB97X-D3(BJ), in PySCF.", "cross_section": "The binary-encounter-Bethe (BEB) model of Kim and Rudd (Phys. Rev. A 50, 3954), a formula with no fitted constant, on the binding and kinetic energies of Hartree–Fock orbitals from PySCF 2.15.1. Those are in def2-TZVP. The level with the largest share (80%) of the orbital that ωB97X-D3(BJ)'s ion lacks is moved to ωB97M-V's vertical ionisation energy, as is any that lies above that, and the others keep Hartree–Fock's energies, which are often too deep. The rates depend strongly on those levels, so they're rougher than the peak. It's the total over all the ions that a collision gives, but leaves out excitation followed by autoionisation. Orbitals of like energies are listed together. Atoms beyond Ne have that basis uncontracted, and SBKJC core potentials, after Huo and Kim (Chem. Phys. Lett. 319, 576). Ionisation from those cores is left out.", "on_G₀W₀'s_levels": "The same sum, on ωB97X-D3(BJ)'s orbitals in that basis, with their binding energies from PySCF's G₀W₀ (density-fitted, by analytic continuation), and with no level moved. Each estimates a band of the photoelectron spectrum, without spin–orbit coupling, though beyond about 20 eV a real band often breaks up into satellites. Levels that DFT puts deeper than 40 eV only keep DFT's energies, and are marked so. A level's make-up is Löwdin's, in the free atoms' orbitals.", "dipole_and_polarisability": "ωB97M-V without its VV10 term, in PySCF, with all electrons in x2c-TZVPPall and diffuse functions. The polarisability is the electronic part alone, from the dipole in small static fields."}, "checks_against_measurements": ["On 1 measured peak cross section of a transition metal's compound, BEB on Hartree–Fock's levels is off by 0.30 Å² (2.0%), but that is too few to judge. BEB on G₀W₀'s levels is off by 9.7%.", "The rates, and the cross sections away from the peak, aren't checked.", "On 23 measured first photoelectron bands of transition metals' compounds (mostly closed shells), G₀W₀ is off by a mean of 0.25 eV (2.6%) and at most 0.7 eV, which passes the limit of 5% that was set beforehand. Their deeper levels aren't checked.", "On 16 measured polarisabilities (of hydrides, halides, three metallocenes and OsO4), ωB97M-V is off by a mean of 0.31 Å³ (3.6%), which passes the limit of 6% that was set beforehand, as do its trends. It had no case like this one, so this counts as unchecked."], "vertical_ionisation_energy_eV": {"ωB97M-V": 9.07, "PBE0-D3(BJ)": 8.69, "r²SCAN-D4": 8.44, "B2GP-PLYP-D3(BJ)": 9.01, "CCSD(T)": 9.03}, "Hartree–Fock_orbitals_[binding_eV,kinetic_eV,electrons]": [[9.9, 27.5, 2], [10.3, 33.9, 4, "moved to the ionisation energy"], [10.7, 28.1, 6], [14.9, 31.6, 4], [15.2, 31.1, 2], [17.0, 28.1, 4], [17.3, 26.0, 2], [20.9, 32.9, 6], [27.9, 40.9, 6], [43.8, 56.6, 6], [71.5, 32.5, 2], [305.4, 436.0, 12]], "BEB_cross_section_Å²": {"10 eV": 0.317, "12 eV": 1.75, "15 eV": 4.11, "20 eV": 8.03, "30 eV": 13.6, "50 eV": 17.9, "70 eV": 18.6, "100 eV": 18.0, "200 eV": 14.1, "500 eV": 8.18, "1000 eV": 4.94}, "its_peak": {"eV": 70, "Å²": 18.6}, "BEB_rate_coefficient_for_Maxwellian_electrons_m³_per_s": {"kT = 2 eV": {"value": 8e-16, "with_the_methods'_highest_and_lowest_ionisation_energies": [8e-16, 1e-15]}, "kT = 3 eV": {"value": 5.5e-15, "with_the_methods'_highest_and_lowest_ionisation_energies": [5.5e-15, 6.5e-15]}, "kT = 5 eV": {"value": 3.1e-14, "with_the_methods'_highest_and_lowest_ionisation_energies": [3.1e-14, 3.4e-14]}, "kT = 10 eV": {"value": 1.4e-13, "with_the_methods'_highest_and_lowest_ionisation_energies": [1.4e-13, 1.5e-13]}}, "on_G₀W₀'s_levels": {"G₀W₀_levels_[binding_eV,kinetic_eV,electrons,make-up]": [[9.2, 36.8, 4, "66% C 2p"], [9.6, 35.5, 2, "58% C 2p"], [10.0, 29.1, 2, "97% C 2p"], [10.6, 27.2, 4, "88% C 2p"], [13.7, 32.3, 4, "58% C 2p, 36% H 1s"], [14.0, 31.7, 2, "58% C 2p, 32% H 1s"], [15.7, 28.2, 6, "66% C 2p, 28% H 1s"], [18.7, 33.9, 6, "33% C 2p, 32% H 1s"], [24.0, 41.6, 6, "63% C 2s"], [37.9, 55.9, 6, "97% Sc 3p"], [61.1, 32.1, 2, "95% Sc 3s", "DFT's"], [279.5, 435.5, 12, "99% C 1s", "DFT's"]], "BEB_cross_section_Å²": {"10 eV": 0.293, "12 eV": 1.83, "15 eV": 4.36, "20 eV": 8.75, "30 eV": 14.8, "50 eV": 19.4, "70 eV": 20.2, "100 eV": 19.4, "200 eV": 15.2, "500 eV": 8.8, "1000 eV": 5.32}, "its_peak": {"eV": 70, "Å²": 20.2}, "BEB_rate_coefficient_for_Maxwellian_electrons_m³_per_s": {"kT = 2 eV": 8.3e-16, "kT = 3 eV": 5.9e-15, "kT = 5 eV": 3.3e-14, "kT = 10 eV": 1.6e-13}, "agreement": "Its first level, at 9.20 eV, is 1% above ωB97M-V's vertical ionisation energy. Its peak is 8% above that on Hartree–Fock's levels, and its rate at kT = 3 eV is 6% above theirs."}, "in_ωB97M-V": {"dipole_moment_D": 0.64, "mean_polarisability_Å³": 15.8}, "atoms_in_ωB97X-D3(BJ)_Å": "Sc 0.000 0.000 0.000; C 0.786 -1.774 -1.527; C 1.586 -0.734 -1.240; H 1.022 -2.673 -2.111; H -0.287 -1.810 -1.194; H 2.612 -0.759 -1.624; C -0.744 -0.913 2.171; C 0.210 0.030 2.132; H -1.108 -1.476 3.040; H -1.319 -1.217 1.254; H 0.707 0.292 3.073; C -1.079 2.004 -0.944; C -1.747 0.840 -0.903; H -1.429 2.974 -1.319; H -0.021 2.102 -0.579; H -2.773 0.831 -1.286", "run_times": ["ωB97X-D3(BJ) relaxations of a neutral species, with its vibrations, and its single points in four functionals and with spin–orbit coupling, and its ions at that structure, its Hartree–Fock orbitals and its dipole in small fields, in PySCF (16 atoms): 692 s on 8 vCPUs (AMD EPYC).", "ωB97X-D3(BJ) single points of a neutral and its cation, with the neutral's Hartree–Fock orbitals and G0W0 levels, in PySCF (16 atoms): 188 s on 8 vCPUs (AMD EPYC)."]}